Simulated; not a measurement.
{"formula": "Ti4Ru", "space_group": "R-3m", "property": "electric field gradients and quadrupole couplings", "method": {"name": "r²SCAN", "program": "dft", "known_error": "In our tests on 74 crystals, 83 quadrupole couplings of various elements lay typically 10% from the measured ones, and within 25% four times in five, though small ones can be far off."}, "notes": ["The gradients are for atoms at rest. Vzz is the tensor's principal value of largest size. A coupling is the size of eQVzz/h, for the isotope's tabulated quadrupole moment Q (Stone, IAEA, INDC(NDS)-0833, 2021). A site's number counts its element's sites in the structure's order."], "caution": "Some of these results are doubtful; see the notes after them.", "values": {"sites": {"Ti1": {"Vzz_1e21_V_per_m2": -2.36, "asymmetry": 0.0, "Vzz_axis": "along c (towards a neighbouring Ru)", "isotope": "49Ti", "quadrupole_coupling_size_MHz": 14.1, "highest_NQR_line_MHz": 3.02}, "Ti2": {"Vzz_1e21_V_per_m2": -0.19, "asymmetry": 0.0, "Vzz_axis": "along c (towards a neighbouring Ti)", "isotope": "49Ti", "quadrupole_coupling_size_MHz": 1.14, "highest_NQR_line_MHz": 0.245}, "Ru": {"Vzz_1e21_V_per_m2": 2.33, "asymmetry": 0.0, "isotope": "101Ru", "quadrupole_coupling_size_MHz": 25.9, "highest_NQR_line_MHz": 7.78}}}, "structure": {"cell": {"a": 4.46, "c": 13.868}, "sites": [["Ti", "6c", 0, 0, 0.1814], ["Ti", "6c", 0, 0, 0.3974], ["Ru", "3a", 0, 0, 0]], "relaxed_in": "r²SCAN", "starting_structure": "a guess, made by putting other elements into another crystal's structure, and relaxing or resizing it with learned potentials"}, "ground_state": {"method": "r²SCAN", "program": "dft", "energy_above_hull_meV_per_atom": 0, "magnetic_order": "none"}, "notes_on_the_results": {"notes": ["At Ti2, a coarser mesh of k-points changes the gradient by 7%.", "At Ru, a coarser mesh of k-points may change the gradient by up to a quarter, or by 0.04 × 10²¹ V/m² where it is small."]}, "run_times": {"this_property": ["r²SCAN single point with electric field gradients (5 atoms, 5,400 k-points): 10 s on 16 vCPUs (AMD EPYC).", "r²SCAN single point with electric field gradients (5 atoms, 14×14×14 k-mesh): 18 s on 4 vCPUs (AMD EPYC).", "Together these used 3.9 vCPU-minutes."]}}